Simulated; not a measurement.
{"formula": "InAlN2", "space_group": "Pmc2_1", "property": "electric field gradients and quadrupole couplings", "method": {"name": "r²SCAN", "program": "dft", "known_error": "In our tests on 74 crystals, 83 quadrupole couplings of various elements lay typically 10% from the measured ones, and within 25% four times in five, though small ones can be far off."}, "notes": ["The gradients are for atoms at rest. Vzz is the tensor's principal value of largest size. A coupling is the size of eQVzz/h, for the isotope's tabulated quadrupole moment Q (Stone, IAEA, INDC(NDS)-0833, 2021). A site's number counts its element's sites in the structure's order.", "Spin–orbit coupling is left out, which can move the gradients at and beside In. In our tests it moved some heavy elements' by next to nothing, and Bi's in Bi₂Se₃ by over half.", "The remaining notes are on the crystal's structure and ground state.", "The gap in r²SCAN is typically 20 to 30% too narrow, by our tests."], "caution": "Some of these results are doubtful; see the notes after them.", "values": {"sites": {"In": {"Vzz_1e21_V_per_m2": -5.39, "asymmetry": 0.73, "isotope": "115In", "quadrupole_coupling_size_MHz": 101, "highest_NQR_line_MHz": 16.0}, "Al": {"Vzz_1e21_V_per_m2": 0.84, "asymmetry": 0.8, "Vzz_axis": "at 55° to its shortest bond (to N)", "isotope": "27Al", "quadrupole_coupling_size_MHz": 2.98, "highest_NQR_line_MHz": 0.815}, "N1": {"Vzz_1e21_V_per_m2": 1.45, "asymmetry": 0.89, "isotope": "14N", "quadrupole_coupling_size_MHz": 0.717, "highest_NQR_line_MHz": 0.698}, "N2": {"Vzz_1e21_V_per_m2": -2.03, "asymmetry": 0.64, "isotope": "14N", "quadrupole_coupling_size_MHz": 1.0, "highest_NQR_line_MHz": 0.913}}}, "structure": {"cell": {"a": 3.294, "b": 5.771, "c": 5.372}, "sites": [["In", "2a", 0, 0.176, 0], ["Al", "2b", 0.5, 0.3394, 0.4984], ["N", "2a", 0, 0.1893, 0.5937], ["N", "2b", 0.5, 0.3659, 0.1484]], "relaxed_in": "r²SCAN", "starting_structure": "an ordered model of a disordered alloy, made by putting other elements into a structure from the Materials Project or the Crystallography Open Database and relaxing it with the learned potential PET-OMat"}, "ground_state": {"method": "r²SCAN", "program": "dft", "energy_above_hull_meV_per_atom": 39, "magnetic_order": "none"}, "notes_on_the_results": {"notes": ["By Löwdin's projections, Al's p orbital along the axis of Vzz holds 0.44 electrons, and the two across it 0.46 each on average. These counts move charge from anions to cations, so they compare only between sites with like neighbours, and to about 0.03 electron. In our tests an imbalance of under 0.2 electron followed the gradient poorly.", "Where the asymmetry is near 1, Vzz's sign and axis say little.", "The remaining notes are on the crystal's structure and ground state.", "Another structure of this formula, one from the Materials Project in space group Pna2_1, lies 26 meV per atom below the crystal."]}, "run_times": {"this_property": ["r²SCAN single point with electric field gradients (8 atoms, 400 k-points): 9 s on 4 vCPUs (AMD EPYC).", "r²SCAN single point (8 atoms, 400 k-points): 10 s on 4 vCPUs (AMD EPYC).", "Together these used 76 vCPU-seconds."]}}